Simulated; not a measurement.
{"formula": "Zn2TeSe", "space_group": "P-4m2", "property": "point defect", "of": {"defect": "Te on Zn's site"}, "method": {"name": "DD-RSH-CAM supercell at one k-point, with the atoms held where r²SCAN+rVV10 left them after a search in PBEsol, and corrected for its size", "program": "VASP 6.6.1, with our DFT code for the band gap and the permittivities, and pydefect 0.10.1 for the correction", "known_error": "This sort of defect wasn't checked systematically, but donors' levels deeper than 0.1 eV were 0.4 eV from measured ones on average, and anion vacancies' 0.2 eV."}, "notes": ["Charges from +4 to −2 were calculated, in a supercell of 48 atoms whose images lie 11.0 Å apart. There, at one mean-value k-point, away from Γ, VASP relaxed 28 defect structures with PBEsol, and then, with r²SCAN+rVV10, the best at each charge that the defect held. A relaxation stops, often at its first step in the second functional, once it is predicted to gain under 4 meV more in the first or 8 meV in the second, and that gain is counted. One that runs out of steps may have up to 50 meV left. The size correction (after Kumagai and Oba) uses a static permittivity of 9.9 to 10.1 by axis.", "Only the nearest neighbours are listed, so longer bonds may be left out.", "The remaining notes are on the crystal's structure and ground state.", "The gap in r²SCAN+rVV10 is typically 20 to 30% too narrow, by our tests.", "With spin–orbit coupling a gap in r²SCAN+rVV10 is usually too narrow, so it needn't be nearer the real one than the gap without."], "caution": "The crystal's structure or ground state is in some doubt; see the notes after the results.", "values": {"host_band_gap_eV": 2.43, "stable_charges": [2, 1, 0, -2], "further_charges_may_be_stable": true, "transition_levels": [{"charges": "+2/+1", "above_valence_band_eV": 0.35, "below_conduction_band_eV": 2.09}, {"charges": "+1/0", "above_valence_band_eV": 0.76, "below_conduction_band_eV": 1.67}, {"charges": "0/-2", "above_valence_band_eV": 1.83, "below_conduction_band_eV": 0.6}]}, "structure": {"cell": {"a": 4.152, "c": 5.847}, "sites": [["Zn", "2g", 0, 0.5, 0.2686], ["Te", "1a", 0, 0, 0], ["Se", "1c", 0.5, 0.5, 0.5]], "relaxed_in": "r²SCAN+rVV10", "starting_structure": "an ordered model of a disordered alloy, made by putting other elements into a structure from the Materials Project or the Crystallography Open Database and relaxing it with the learned potential PET-OMat"}, "ground_state": {"method": "r²SCAN+rVV10", "program": "our DFT code", "energy_above_hull_meV_per_atom": 25, "magnetic_order": "none"}, "repeats": [{"of": "the study of a defect in DD-RSH-CAM", "report": ["Our DFT code repeated one DD-RSH-CAM run for each charge that counts, on the structure that was picked from VASP's runs, with its own PAW files. Counting from the valence-band top, it has (+2/+1) at 0.36 eV (0.35 eV); (+1/0) at 0.74 eV (0.76 eV); (0/−2) at 1.82 eV (1.83 eV). VASP's values are in brackets. The gap, the step from the supercell's k-point to the true valence-band top and the permittivity weren't repeated. Our DFT code's orbitals weren't examined, so VASP's runs decide which states count."], "run_times": {"this_calculation": ["Our DFT code, DD-RSH-CAM single point, 6 runs (48 atoms, 1 k-point): from 3.7 min to 11 min (spin-polarised, charged cell) on 16 vCPUs (AMD EPYC), summing to 35 min.", "pydefect, finite-size charge corrections, 4 runs: 2 s each on 4 vCPUs (Intel Xeon), summing to 8 s.", "Our DFT code, r²SCAN+rVV10 single point with band energies (4 atoms, 245 k-points, bands at 26 k-points): 8 s on 4 vCPUs (AMD EPYC).", "Together these used 9.5 vCPU-hours."]}}], "notes_on_the_results": {"notes": ["VASP then ran DD-RSH-CAM on five of the defect's structures and on the perfect cell, with the atoms held. Those are the states that were stable in r²SCAN or might become so, and the hybrid hasn't tested any other charge. The valence-band top is the perfect cell's highest level, moved by r²SCAN's step from its k-point to the true top, and the gap of 2.4 eV is DD-RSH-CAM's by our DFT code. These values leave out spin–orbit coupling, which narrows the ground state's gap by 0.23 eV. DD-RSH-CAM's share of exact exchange falls from 100% at short range to 14% at long range, which is the inverse of the crystal's electronic permittivity, and is half way between at 0.4 Å.", "As the Fermi level rises through the gap, the defect's charge goes from +2 to +1, then 0, then −2. (+2/+1) lies 0.35 eV above the valence-band top and 2.09 eV below the conduction-band bottom. (+1/0) lies 0.76 eV above the valence-band top and 1.67 eV below the conduction-band bottom. (0/−2) lies 1.83 eV above the valence-band top and 0.60 eV below the conduction-band bottom. It takes more than one electron at once, but there the charge −1 lies 0.02 eV higher, so near that a negative U isn't shown.", "Counting from the valence-band top, the study from r²SCAN+rVV10's energies, in HSE06's gap of 2.0 eV, has (+2/+1) at 0.15 eV; (+1/0) at 0.57 eV; (0/−1) at 1.45 eV; (−1/−2) at 1.56 eV. That puts (+2/+1) 1.84 eV, (+1/0) 1.42 eV, (0/−1) 0.53 eV and (−1/−2) 0.43 eV below HSE06's conduction-band bottom.", "At a charge of +2, it has 2 Se at 2.78 to 2.82 Å and 2 Te at 2.83 Å, where Zn had 2 Se at 2.48 Å and 2 Te at 2.60 Å. At a charge of +1, with one unpaired electron and 86% of the atoms' spin on two Te, it has 2 Se at 2.74 to 2.77 Å and 2 Te at 2.82 to 3.24 Å, where Zn had 2 Se at 2.48 Å and 2 Te at 2.60 Å, and lies 0.6 Å off the site. At a charge of 0, it has 1 Se at 2.76 Å and 2 Te at 2.82 to 2.85 Å, where Zn had 2 Se at 2.48 Å and 2 Te at 2.60 Å, and lies 1.0 Å off the site, and one Se atom has moved 0.7 Å away from the defect's site. At a charge of −2, it has 2 Zn at 2.59 to 3.07 Å, 1 Se at 2.59 Å and 1 Te at 3.10 Å, where Zn had 2 Se at 2.48 Å and 2 Te at 2.60 Å, and lies 1.6 Å off the site, and one Se atom has moved 1.4 Å away from the defect's site.", "The remaining notes are on the crystal's structure and ground state.", "Another structure of this formula, one from Alexandria in space group I-42d, lies 11 meV per atom below the crystal."]}, "run_times": {"this_property": ["Our DFT code, r²SCAN DFPT permittivity and Born charges with their ground state (4 atoms, 216 k-points, 1,000-point k-mesh for the density and further k-points of its own for the field's response): 64 s on 4 vCPUs (AMD EPYC).", "Our DFT code, RPA@r²SCAN dielectric matrix at one q-point with its ground state (4 atoms, 4 k-points, 905 empty bands, 150 eV screening cutoff): 8 s on 16 vCPUs (AMD EPYC).", "Our DFT code, DD-RSH-CAM single point (4 atoms, 245 k-points): 20 s on 16 vCPUs (AMD EPYC).", "Our DFT code, DD-RSH-CAM's screened stand-in single point with band energies (4 atoms, 245 k-points, bands at 2 k-points): 50 s on 16 vCPUs (AMD EPYC).", "Our DFT code, r²SCAN single point, 2 runs (4 atoms): 8 s (96 k-points) and 14 s (392 k-points) on 4 vCPUs (Intel Xeon).", "Our DFT code, r²SCAN single point with band energies, 3 runs (4 atoms): from 7 s (96 k-points, bands at 3 k-points) to 19 s (96 k-points, bands at 78 k-points) on 4 vCPUs (Intel Xeon), summing to 35 s.", "Our DFT code, HSE06 single point with band energies (4 atoms, 108 k-points, bands at 1 k-point): 13 s on 16 vCPUs (AMD EPYC).", "Our DFT code, r²SCAN DFPT Γ-point phonons, permittivity and Born charges with their ground state (4 atoms, 150 k-points, 968-point k-mesh for the density and further k-points of its own for the field's response): 1.9 min on 4 vCPUs (Intel Xeon).", "pydefect, finite-size charge corrections, 29 runs: 2 to 3 s each on 4 vCPUs (Intel Xeon), summing to 62 s.", "Its runs, timed or not, include those on the perfect crystal, and the semilocal search for the defect's structures."]}}